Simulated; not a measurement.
{"formula": "CrNb2Te6", "space_group": "C2/m", "property": "altermagnetism and spin splitting", "method": {"name": "r²SCAN+rVV10", "program": "dft", "known_error": "Its classing of a given order agreed with a second analysis for all 137 antiferromagnets in our tests, so it is as sure as the calculated order and structure."}, "notes": ["These values belong to the calculated collinear order, which may well not be the real one, and another order would have others.", "In the calculated order, spins are parallel out to 6.31 Å, and opposed in half of the Cr–Nb pairs at 6.43 Å and in all of the Nb–Nb pairs at 6.58 Å. The real crystal's pattern can be another.", "The values leave out spin–orbit coupling.", "The remaining notes are on the crystal's structure and ground state.", "r²SCAN+rVV10 can give a metal moments that are too large, or that the real one lacks, and can choose the wrong order."], "caution": "The crystal's structure or ground state is in some doubt; see the notes after the results.", "values": {"is_altermagnet": false, "largest_spin_moment_within_a_sphere_μB": 3.09}, "structure": {"cell": {"a": 14.587, "b": 3.747, "c": 9.273, "beta": 106.91}, "sites": [["Cr", "2a", 0, 0, 0], ["Nb", "4i", 0.3196, 0, 0.6459], ["Te", "4i", 0.0295, 0, 0.3042], ["Te", "4i", 0.3203, 0, 0.3464], ["Te", "4i", 0.3608, 0, 0.9657]], "relaxed_in": "r²SCAN+rVV10", "starting_structure": "a calculated one from the Alexandria database"}, "ground_state": {"method": "r²SCAN+rVV10", "program": "dft", "energy_above_hull_meV_per_atom": 37, "magnetic_order": "antiferromagnetic", "kind_of_order_is_decided_in_this_method": false}, "notes_on_the_results": {"notes": ["It isn't an altermagnet, since a translation takes one spin's atoms to the other's, which makes the two spins' bands the same at every k-point. None of the orders that were searched is one.", "The remaining notes are on the crystal's structure and ground state.", "The magnetic order is undecided, since the lowest states are too close to rank with confidence."]}}